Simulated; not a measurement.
{"formula": "Na2S3", "space_group": "C2/c", "property": "Bader charges", "method": {"name": "r²SCAN, with Bader's analysis of the density", "program": "our DFT code", "known_error": "In our tests on over 100 crystals, our DFT code's and VASP's mean charges of an element differed by 0.01 e in the median, and by about 0.3 e at most, in perchlorates, where our DFT code's match a calculation with all the electrons."}, "notes": ["Sites are numbered by element in the order of the structure's list, and are given only where an element's atoms differ by 0.05 e or more.", "A Bader charge is not an oxidation state: in a salt it's usually smaller, and in an alloy it also counts how the atoms share the space.", "Our own script averages the atoms' charges, and gives any maximum of the density on a bond between two like atoms of a non-metal or metalloid to those atoms.", "The remaining notes are on the crystal's structure and ground state.", "The gap in r²SCAN is typically 20 to 30% too narrow, by our tests."], "values": {"mean_charges_e": {"Na": 0.87, "S": -0.58}, "charges_of_unlike_sites_e": {"S1": -0.24, "S2": -0.75}, "mean_basin_volumes_Å3": {"Na": 9.7, "S": 29.7}}, "structure": {"cell": {"a": 10.859, "b": 4.175, "c": 9.75, "beta": 101.06}, "sites": [["Na", "8f", 0.1317, 0.1593, 0.1072], ["S", "4e", 0, 0.674, 0.25], ["S", "8f", 0.1274, 0.383, 0.3843]], "relaxed_in": "r²SCAN", "starting_structure": "a calculated one from the Open Quantum Materials Database"}, "ground_state": {"method": "r²SCAN", "program": "our DFT code", "energy_above_hull_meV_per_atom": 7, "magnetic_order": "none"}, "notes_on_the_results": {"notes": ["The remaining notes are on the crystal's structure and ground state.", "An estimate puts this formula's other structure higher. It rests on a stored DFT result in our DFT code's r²SCAN+rVV10, shifted by a fit to the scale of our DFT code's r²SCAN. Only the shift depends on a structure that a learned potential relaxed."]}, "run_times": {"this_property": ["Our DFT code, r²SCAN single point with Bader charges (10 atoms, 200 k-points): 7 s on 4 vCPUs (AMD EPYC)."]}}